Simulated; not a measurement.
{"property": "capture of carriers at a defect's level", "host": "monoclinic ZrO₂", "formula": "ZrO2", "space_group": "P2_1/c", "defect": "N on a site of O", "symbol": "N_O", "level": "(0/-1)", "lies_on": "site 2 of O's 2 kinds (3 Zr at a mean 2.09 Å in the crystal)", "method": "Every value is calculated by DFT, and not measured, in our plane-wave PAW DFT code. Each is under its method's name: the screened hybrid HSE06; DD-r²SCAN, which is r²SCAN with a share of 1/ε∞ = 0.206 of unscreened exact exchange; the middle-range hybrid HISS; or plain r²SCAN, whose gap is too narrow. The cell has 144 sites, on r²SCAN's lattice, with one mean-value k-point and smooth cutoffs centred on 510 eV (HSE06 and HISS) and 540 eV (DD-r²SCAN and r²SCAN). Each charge's start came from a search of many sites, shapes and spins in r²SCAN and HSE06, on an earlier build. HSE06 relaxed those starts. To find two states that a downhill path joins, one charge's structure is then given the other charge and relaxed. Each method relaxed both states at those spins, and followed each along the line through the minima, with closed shells kept unpolarised. Lower electronic states were searched for at both minima's structures, and not at the other points. The points take a looser SCF tolerance than the default, which moved a test's energy by under 0.2 meV. Where the carrier leaves its orbital on the defect, the difference of the two curves is extended as a straight line. Levels have Kumagai and Oba's correction (Phys. Rev. B 89, 195205), and count from that method's own band edges. The ions beyond the cell are added, as a second vibration that a point charge displaces, to the relaxation energies, Huang–Rhys factors, light, barriers and cross-sections. Cross-sections follow Alkauskas, Yan and Van de Walle (Phys. Rev. B 90, 075202), on each method's anharmonic curves. All take HSE06's electron–phonon coupling with the bands within 26 meV of the edge, uncorrected for the cell's charge, and a point charge's Sommerfeld factor at HSE06's harmonic mean mass. That analysis is by our own code. There is no spin–orbit coupling, dispersion term, vibrational entropy or narrowing of the gap by vibrations.", "lab_check": {"result": "This kind missed most of the marks that were set before it was compared with measurements. Only its levels passed. The figures are HSE06's, mostly for Si, Ge and GaN, and no gate oxide or silicon nitride was checked.", "levels": "Passed in HSE06 and DD-r²SCAN, and missed in the other two. 55 of 57 were found, and missed by 0.13 eV on average (10% of the gap), and by up to 0.67. DD-r²SCAN's missed by 0.13, HISS's by 0.18 and r²SCAN's by 0.28. Differences within a host missed by 0.14 eV, which is 90% of their mean size, though those over 0.2 eV had the right sign in 93% of pairs. The only three in oxides (Ga₂O₃ and ZnO) were all about 0.4 eV too shallow (34 to 71% of their depth). HSE06's gaps of GaN and AlN are 8% too narrow, and the other hybrids' 5 to 16% too wide. Oxides' gaps may be further off.", "relaxation_energies": "Missed. 20 were too large by 0.17 eV on average (53% of the measured mean), as an offset and not a factor, and the other hybrids' were larger still. In GaN about 0.07 eV of that comes from how the measured ones are defined. Changes within a host were good to 28%, and those over 0.1 eV had the right sign in 96% of pairs. Ten phonon energies were 37% too low, largely as they leave out the ions beyond the cell.", "light": "Missed. All 16 energies were too low, by 0.45 eV on average (17%; DD-r²SCAN's missed by 12% and HISS's by 11%) and by up to 1.3 in ZnO, though changes over 0.2 eV within a host all had the right sign. Ten widths in GaN were within 11% on average, but their order was unreliable.", "cross_sections": "Missed badly. 30 of 44 got a value. The 16 that release under three times their relaxation energy were off by a median factor of 10, and by up to 10⁵. The other 14 were off by a median factor of about 6,000, and by up to 10¹⁰ or more, nearly all too low, as were all 7 at attractive centres.", "barriers": "Missed. The cross-sections' own had a value for only 11, which missed by 0.02 eV on average, or as much as their size. Of the 16 classical barriers on the curves, 8 were under 0.1 eV, and the rest were 0.12 to 2.3 eV. So a high barrier or a small cross-section here doesn't show that the real capture is slow."}, "known_error": "A random sample, of 69 levels of 25 defects, was repeated in HSE06 in a cell about twice as large, at one k-point. In gaps over 2 eV the levels moved by 0.3% of the gap on average, the relaxation energies by 1.5% of their mean and the barriers by 5% of theirs. In narrower gaps those were 1.3%, 7% and 27%, the last mostly in a few cases. Cross-sections typically moved under twofold, but at worst by over 10⁵ (in Ge). By the later, fuller set of those repeats, about one in nine distances between the minima, and one in seven Huang–Rhys factors, moved by 10% or more. Searching 26 crossings in all coordinates changed their barriers by about 20% of their mean, and lowered 5 by over 0.1 eV. In a small cell, VASP's HSE06 repeated 172 sums of the two relaxation energies to 0.3% of their mean in the wider gaps, and to 0.5% in the narrower. In one more it ended in another electronic state, and was 55% higher. A barrier that rests on an extended curve is rough. Searching 61 defects again, with three times the random moves, found a lower state at 7 of their 183 stable charges (4%).", "definitions": "Q is the mass-weighted distance along the straight line from the higher charge's minimum (x = 0) to the lower's (x = 1). A charge's relaxation energy is its energy at the other's structure above its own minimum. Its phonon energy is from the cell's curvature along Q about that minimum, and its Huang–Rhys factor counts the phonons in its relaxation. A barrier on the curves is the least classical energy at which the two states meet, with the carrier at its band's edge. Tunnelling or a crossing off the line can make a real activation energy far lower, and a repulsive centre's field adds to it. Marcus's is (released − λ)²/4λ, for the mean relaxation energy λ, where the two are within twofold. A capture is inverted if it releases more than the final charge's relaxation energy. Light's energies are vertical ones, between the level and that band's edge. They're given where they lie in the gap and both charges keep the carrier on the defect, and don't show that it glows. A width is at half height, for a Gaussian. It takes one vibration along the line for all those in the cell, and so is narrower than they would give wherever soft and stiff ones both take part. A cross-section is for direct capture by many phonons alone, into one final structure, and is the coefficient over √(3kT/m), with the density-of-states mass. It leaves out capture through excited or hydrogen-like states, other vibrations, Auger capture and light, so a real one can be far larger. The carrier is taken to be in its band, though many oxides trap holes by themselves. A host's atom between the sites, with an empty site beside it, has sometimes just swung aside by about 1 Å, with its bonds whole. A small v is a vacancy.", "notes_with_values_in_HSE06_unless_they_name_another_method": ["In this host HSE06 traps a hole with no defect, about 0.18 eV from its band's edge. So a defect binds one only by as much as its level is deeper than that.", "Some of these results are doubtful; see the notes after them."], "band_gap_eV": {"HSE06": 5.29, "DD-r²SCAN": 6.01, "HISS": 6.14, "r²SCAN": 4.15}, "level_above_valence_band_eV": {"HSE06": 2.05, "DD-r²SCAN": 2.51, "HISS": 2.75, "r²SCAN": 1.33}, "distance_between_the_minima_u½Å": {"HSE06": 2.17, "DD-r²SCAN": 2.19, "HISS": 2.23, "r²SCAN": 2.08}, "longest_move_of_an_atom_Å": {"HSE06": 0.14, "DD-r²SCAN": 0.14, "HISS": 0.14, "r²SCAN": 0.13}, "part_of_each_relaxation_energy_from_ions_beyond_the_cell_eV": 0.27, "states": [{"charge": 0, "net_spin_μB": 1, "structure_in_HSE06": "One N lies on a 3-fold site of O, with 3 Zr at 2.12 to 2.20 Å and 2 O at 2.60 to 2.62 Å.", "relaxation_energy_eV": {"HSE06": 1.15, "DD-r²SCAN": 1.19, "HISS": 1.28, "r²SCAN": 1.0}, "phonon_energy_meV": {"HSE06": 39, "DD-r²SCAN": 40, "HISS": 40, "r²SCAN": 38}, "Huang_Rhys_factor": {"HSE06": 26.0, "DD-r²SCAN": 26.0, "HISS": 28.0, "r²SCAN": 22.0}}, {"charge": -1, "net_spin_μB": 0, "structure_in_HSE06": "One N lies on a 3-fold site of O, with 3 Zr at 1.99 to 2.08 Å.", "relaxation_energy_eV": {"HSE06": 1.16, "DD-r²SCAN": 1.19, "HISS": 1.26, "r²SCAN": 1.06}, "phonon_energy_meV": {"HSE06": 41, "DD-r²SCAN": 42, "HISS": 42, "r²SCAN": 40}, "Huang_Rhys_factor": {"HSE06": 25.0, "DD-r²SCAN": 25.0, "HISS": 26.0, "r²SCAN": 23.0}}], "electron_capture": {"reaction": "N_O(0) + e⁻ → N_O(-1)", "centre": "neutral", "energy_released_eV": {"HSE06": 3.24, "DD-r²SCAN": 3.5, "HISS": 3.39, "r²SCAN": 2.82}, "Marcus's_barrier_eV": {"HSE06": 0.95, "DD-r²SCAN": 1.12, "HISS": 0.89, "r²SCAN": 0.78}, "emitted_light_eV": {"HSE06": 2.08, "DD-r²SCAN": 2.31, "HISS": 2.13, "r²SCAN": 1.76}, "its_width_at_0_K_eV": {"HSE06": 0.56, "DD-r²SCAN": 0.57, "HISS": 0.58, "r²SCAN": 0.54}, "absorbed_light_that_frees_the_carrier_eV": {"HSE06": 4.39, "DD-r²SCAN": 4.69, "HISS": 4.67, "r²SCAN": 3.82}, "doubts_on_the_cross_section": "The coupling along the line is very weak, as it is where symmetry forbids it, so other vibrations, or a band just past the edge, may carry the capture.", "direct_multiphonon_cross_section_at_300_K_cm²": {"HSE06": "under 1e-24", "DD-r²SCAN": "under 1e-24", "HISS": "under 1e-24", "r²SCAN": 3.2e-23}, "in_HSE06": {"coupling_eV_per_u½Å": 0.0039, "coupling_taken_at": "N_O(-1)", "Sommerfeld_factor_at_300_K": 1.0}}, "hole_capture": {"reaction": "N_O(-1) + h⁺ → N_O(0)", "centre": "attractive", "energy_released_eV": {"HSE06": 2.05, "DD-r²SCAN": 2.51, "HISS": 2.75, "r²SCAN": 1.33}, "barrier_rests_on_an_extended_curve_in": "DD-r²SCAN and r²SCAN", "barrier_on_the_curves_eV": {"r²SCAN": 0.03}, "Marcus's_barrier_eV": {"HSE06": 0.17, "DD-r²SCAN": 0.36, "HISS": 0.43, "r²SCAN": 0.02}, "emitted_light_eV": {"HSE06": 0.9, "DD-r²SCAN": 1.32, "HISS": 1.47, "r²SCAN": 0.33}, "its_width_at_0_K_eV": {"HSE06": 0.56, "DD-r²SCAN": 0.58, "HISS": 0.6}, "absorbed_light_that_frees_the_carrier_eV": {"HSE06": 3.21, "DD-r²SCAN": 3.7, "HISS": 4.0, "r²SCAN": 2.39}, "doubts_on_the_cross_section": "An attractive centre often captures much faster through its hydrogen-like states. A value over 1.3e-14 cm² passes what s-wave scattering allows at 300 K, so it only shows that the capture is very fast.", "direct_multiphonon_cross_section_at_300_K_cm²": {"HSE06": 4.5e-15, "DD-r²SCAN": 6.8e-17, "HISS": 2.5e-17, "r²SCAN": 1.8e-13}, "its_range_among_the_hybrids_in_decades": 2.3, "in_HSE06": {"coupling_eV_per_u½Å": 0.04, "coupling_taken_at": "N_O(0)", "Sommerfeld_factor_at_300_K": 13.0, "coefficient_at_300_K_cm³_per_s": 2.9e-08, "cross_section_cm²": {"150 K": 4.1e-15, "450 K": 6.7e-15}, "its_activation_energy_near_300_K_eV": 0.02}}, "agreement_between_methods": {"the_level_lies": {"in the gap's lower half": "HSE06, DD-r²SCAN, HISS and r²SCAN"}, "the_lower_barrier_on_the_curves_is": {"the hole's": "HSE06, DD-r²SCAN, HISS and r²SCAN"}, "the_electron's_capture_is": {"inverted": "HSE06, DD-r²SCAN, HISS and r²SCAN"}, "the_hole's_capture_is": {"inverted": "HSE06, DD-r²SCAN, HISS and r²SCAN"}, "range_of_λ_among_the_hybrids_as_percent_of_its_mean": 10}, "atoms_in_HSE06": {"orbital_that_takes_the_carrier": "By Löwdin's projections at x = 0.5 and one k-point, which can make like atoms differ, it has 63% on N1 (mostly p), 7% on Zr1 (mostly d) and 5% on Zr2 (mostly d), and 1% on the half of the atoms that is furthest from the defect.", "bonds_and_near_distances_that_change_most_Å_from_0_to_-1": ["Zr1–O6 2.249 → 2.380", "Zr1–N1 2.119 → 1.993", "Zr3–N1 2.198 → 2.078", "Zr2–O5 2.228 → 2.330", "Zr2–N1 2.122 → 2.020", "Zr2–O4 2.148 → 2.243"], "columns": "atom | place at x = 0, in Å from the defect's middle | move to x = 1, in Å | moments at x = 0 and 1, in μB | Bader charges likewise", "nearest_atoms": ["N1 | 0.00 0.00 0.00 | 0.04 -0.01 0.03 | 0.72 0.00 | -1.24 -1.64", "Zr2 | -1.75 -1.17 -0.28 | 0.12 0.07 0.02 | 0.03 0.00 | 2.68 2.65", "Zr3 | 0.78 -0.69 1.93 | -0.02 0.04 -0.07 | 0.02 0.00 | 2.69 2.66", "O1 | 2.38 0.44 0.94 | 0.06 -0.01 0.02 | 0.01 0.00 | -1.39 -1.39", "O2 | -0.94 -1.83 1.63 | 0.01 0.00 0.01 | 0.00 0.00 | -1.34 -1.34", "O3 | -0.41 0.81 2.63 | -0.02 -0.01 0.07 | 0.03 0.00 | -1.33 -1.34", "O4 | -3.29 -2.27 0.72 | 0.02 0.01 0.00 | 0.00 0.00 | -1.39 -1.40", "O5 | -2.84 -2.19 -1.93 | 0.01 0.01 -0.01 | 0.00 0.00 | -1.39 -1.39", "O6 | 2.36 3.07 -1.95 | 0.01 0.02 -0.01 | 0.00 0.00 | -1.39 -1.39"]}, "curves_in_HSE06": {"columns": "x | Q in u½Å | the cell's energy in eV above its own minimum, of N_O(0) | of N_O(-1). Brackets mark a point that the curve leaves out, as one charge's electrons are changing their state there or before it, and a dash one that wasn't obtained.", "points": ["-1.77 | -3.84 | 2.599 | 6.093", "-1.30 | -2.80 | 1.397 | 4.299", "-0.84 | -1.82 | 0.596 | 2.849", "-0.40 | -0.87 | 0.137 | 1.697", "0.00 | 0.00 | 0.000 | 0.887", "0.25 | 0.54 | 0.054 | 0.508", "0.50 | 1.08 | 0.218 | 0.230", "0.75 | 1.62 | 0.493 | 0.058", "1.00 | 2.17 | 0.880 | 0.000", "1.39 | 3.00 | 1.687 | 0.149", "1.78 | 3.84 | (2.503) | 0.612", "2.16 | 4.67 | – | 1.414", "2.55 | 5.52 | – | 2.616"]}, "host_crystal": {"primitive_cell_Å": ["5.1534 0.0000 -0.0098", "0.0000 5.2249 0.0000", "-0.8617 0.0000 5.2606"], "supercell_matrix": [[-1, -2, -1], [1, -2, 1], [-2, 1, 1]], "nearest_image_Å": 12.5, "means_over_directions_in_r²SCAN": {"optical_permittivity": 4.86, "static_permittivity": 20.1, "mean_longitudinal_optical_phonon_meV": 87}, "masses_of_one_band_and_valley_in_HSE06": {"electron": {"density_of_states": 3.1, "harmonic_mean": 1.4}, "hole": {"density_of_states": 3.3, "harmonic_mean": 2.6}}}, "notes_on_the_results": {"notes_with_values_in_HSE06_unless_they_name_another_method": ["N_O(0) is never the lowest charge (a negative U), by at least 0.29 eV: +2 and -1 are equal at 1.85 eV from the valence band's edge, though their lowest states and its own aren't all on one kind of site.", "This N_O(-1) lies 0.49 eV above the lowest that was found at that charge, which lies on site 1 of O's 2 kinds (4 Zr at a mean 2.21 Å in the crystal). The level between the two charges' lowest states, which needs a change of site, is at 1.55 eV from the valence band's edge."]}, "run_times": ["HSE06 relaxation and search for lower electronic states in our DFT code, 4 runs (144 atoms): 23 to 32 s each on one H100.", "HSE06 in our DFT code: both charges' relaxations, the points of both curves, and the searches for lower electronic states (144 atoms): 189 s on one H100.", "HSE06 relaxation of the perfect supercell, and band edges in the primitive cell, in our DFT code (144 atoms): 16 s on one H200.", "HSE06 electron–phonon couplings with the band edges in our DFT code (144 atoms): 128 s on one H100.", "DD-r²SCAN in our DFT code: both charges' relaxations, the points of both curves, and the searches for lower electronic states (144 atoms): 231 s on one H100.", "DD-r²SCAN relaxation of the perfect supercell, and band edges in the primitive cell, in our DFT code (144 atoms): 24 s on one H200.", "HISS in our DFT code: both charges' relaxations, the points of both curves, and the searches for lower electronic states (144 atoms): 251 s on one H100.", "HISS relaxation of the perfect supercell, and band edges in the primitive cell, in our DFT code (144 atoms): 33 s on one H200.", "r²SCAN in our DFT code: both charges' relaxations, the points of both curves, and the searches for lower electronic states (144 atoms): 699 s on 32 vCPUs (AMD EPYC 9755).", "r²SCAN relaxation of the perfect supercell, and band edges in the primitive cell, in our DFT code (144 atoms): 12 s on 32 vCPUs (AMD EPYC)."]}